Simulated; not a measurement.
{"property": "adsorption energy", "adsorbate": "H", "adsorbate_name": "hydrogen atom", "adsorbate_formula": "H", "surface": "bare Al(111)", "series": ["Adsorption of single atoms on bare Al(111), changing the element", "Adsorption of H on the close-packed faces of bare metals, changing the metal"], "definition": "The energy of the slab with one adsorbate, less those of the relaxed clean slab and the free adsorbate, so that a negative one means binding. It has no zero-point, thermal or spin–orbit term.", "method": "Plane-wave PAW DFT, with a dipole correction and Gaussian smearing of 0.2 eV, extrapolated to none. r²SCAN+rVV10 relaxed the slabs at a cutoff of 570 eV with a shifted 2×2 mesh, and their energies are single points with a Γ-centred 3×3 mesh. rev-vdW-DF2 and vdW-DF2 each relaxed the lowest structure and its references again, with no search of its own (so a looser form may be lower in it) and with the slab scaled to its own lattice, at 510 eV (570 for vdW-DF2). The free adsorbate is in a box, at Γ with 0.01 eV of smearing. The DFT code's cutoffs are the middle of a smooth edge, and its single points have its search for lower electronic states. The slab's runs have no spin, and that with the adsorbate was tested for a magnetic state.", "slab": "The slab was cut from the bulk crystal, with 4 atomic layers. The lowest 2 are held at the bulk's places. Its cell has 64 Al, and one adsorbate on one side, which is 0.91 per nm².", "search": "The learned potential PET-MAD with D3 and another learned potential proposed poses from 128 starts and 8 further moves. DFT took a few steps in 6 trials, and went on to relax 4. The search didn't look for reactions with the surface or for sites beneath it, which may lie lower. Starts were put in contact, so a barrier may lie between the gas and a structure here.", "known_errors": "Against 16 measured energies of NH₃ and small organic molecules on Cu, Ag, Au and Pt, r²SCAN+rVV10 failed our check. It missed them by 0.22 eV on average (31% of their mean), always binding too strongly, and changes between like cases by 0.22 eV (42%). The other methods' errors in the energies were 11% in rev-vdW-DF2, 34% in vdW-DF2 and 55% in RPBE (4 cases). None of those adsorbates was a radical or a reactive fragment. Against the RPA on its own structures, on Cu, Ru, Mo and TiN, r²SCAN+rVV10 bound molecules more strongly by 0.42 eV on average (44%, in 38 cases), and atoms and radicals by 0.45 eV (12%, in 17). rev-vdW-DF2 did so by 21% and 13%. In 70 random cases, two searches that were at least as thorough as this one differed by over 0.05 eV in five (by up to 1.2 eV, or about 50%), and in a sixth only one of them found a minimum with the molecule whole. So a lower structure is missed in a few per cent or more. In 25 cases, 1.3 to 2 times the area moved the energy by 0.02 eV on average (1%), and 0.19 at most. On ten metallic faces two more held layers moved CO's and O's energies by 0.06 eV on average (2%), and by 0.13 at most.", "adsorption_energy_eV": {"r²SCAN+rVV10": -2.15, "rev-vdW-DF2": -2.21, "vdW-DF2": -2.12}, "agreement": "The 3 functionals agree on the sign. They span 0.09 eV, or 4% of r²SCAN+rVV10's value.", "the_same_from_half_of_H2_eV": {"r²SCAN+rVV10": 0.19, "rev-vdW-DF2": 0.22, "vdW-DF2": 0.32}, "in_r²SCAN+rVV10": {"geometry": {"about": "A bond here is a distance within 0.4 Å of the sum of two covalent radii, or 0.3 Å with H, and a partial one within about 0.7 Å.", "binding": "It is near enough to the surface's Al for a long or partial bond.", "bonds_to_the_surface": {"adsorbate H to surface Al": {"ang": [1.9], "bond_index_ICOBI": [0.27]}}, "height_of_its_lowest_H_over_the_outermost_Al_ang": 0.94, "largest_move_in_the_slab_but_for_H_ang": {"Al": 0.05}, "shortest_distance_to_its_periodic_images_ang": 11.28}, "parts_of_the_energy_eV": {"straining_the_slab": 0.03, "joining_the_two_in_those_shapes": -2.18}, "rVV10's_term_within_the_whole_eV": -0.03, "bader_charges_e": {"warning": "Some basins in these runs were ill defined or lay off the nuclei, so these charges are less sure than usual.", "net_on_the_adsorbate's_atoms": -0.99, "at_its_closest_bonds_before_and_after": {"surface Al": [0.01, 0.36]}}, "work_function_clean_and_covered_eV": [4.17, 4.14], "moments_muB": {"free_adsorbate": 1.0, "clean_slab": 0.0, "slab_with_the_adsorbate": 0.0, "of_which_on_the_adsorbate_by_hirshfeld": 0.0}, "vibrations": {"about": "Harmonic and unscaled. The slab is fixed. Modes against the surface are rough, and those under 100 cm⁻¹ aren't listed.", "adsorbed_per_cm": [838, 624, 508], "change_of_zero_point_energy_on_adsorption_eV": 0.12}, "other_relaxed_structures": [{"binding": "It is bonded to 1 Al of the surface.", "closest_bonds": ["adsorbate H to surface Al, 1.61 Å"], "energy_from_the_same_zero_eV": -2.11}, {"binding": "It is bonded to 2 Al of the surface.", "closest_bonds": ["adsorbate H to surface Al, 1.81 Å", "adsorbate H to surface Al, 1.81 Å"], "energy_from_the_same_zero_eV": -2.1}], "structure": {"about": "In Å, from the slab's nearest atom, with z along the outward normal.", "cell_ang": [[11.281, 0.0, 0.0], [-5.641, 9.77, 0.0], [0.0, 0.0, 24.0]], "adsorbate": ["H -1.41 -0.86 0.94"], "nearest_atoms_of_the_slab": ["Al 0.00 0.00 0.00", "Al -1.45 -2.52 0.00", "Al -2.91 0.00 0.00", "Al 1.37 -2.47 -0.01", "Al -1.46 2.41 -0.01", "Al -4.27 -2.46 -0.01", "Al -0.05 -1.65 -2.31", "Al -1.45 0.77 -2.31", "Al -2.85 -1.64 -2.31", "Al 2.79 -0.02 -0.01"]}}, "as_the_other_functionals_relaxed_it": {"rev-vdW-DF2": {"lattice_longer_by_percent": 1.3, "distance_from_its_H_to_Al_ang": 1.9}, "vdW-DF2": {"lattice_longer_by_percent": 2.6, "binding": "It is bonded to 2 Al of the surface.", "bond_from_its_H_to_Al_ang": 1.81}}, "orbital_levels_from_the_vacuum_eV": {"about": "An empty level within 1.2 eV of the vacuum is left out.", "r²SCAN+rVV10": {"free_adsorbate": {"highest_filled": -7.98}}}, "runs_below": "They are those on the slab with its adsorbate, and any that ran out of memory. The references' had like inputs, and are left out with their warnings. The first steps were stopped after six on purpose, which the DFT code can call a failure.", "run_times": ["relaxations with a learned potential, and not DFT (65 atoms): 3 s on one shared H100.", "search for poses with the learned potential PET-MAD-S 1.6.0 and D3 (65 atoms): 246 s on 16 vCPUs (Intel Xeon).", "r²SCAN+rVV10 first steps from several poses in the DFT code, 2 runs (65 atoms): 137 to 243 s each on 8 vCPUs (AMD EPYC, Intel Xeon).", "r²SCAN+rVV10 relaxation (65 atoms): 219 s on 8 vCPUs (AMD EPYC).", "r²SCAN+rVV10 forces at displaced structures, for vibrations, in the DFT code, 2 runs (65 atoms): 126 to 137 s each on 8 vCPUs (AMD EPYC).", "r²SCAN+rVV10 single point, 4 runs (65 atoms): 50 to 462 s each on 8 vCPUs (AMD EPYC).", "rev-vdW-DF2 relaxation (65 atoms): 70 s on 8 vCPUs (AMD EPYC).", "rev-vdW-DF2 single point (65 atoms): 46 s on 8 vCPUs (AMD EPYC).", "vdW-DF2 relaxation (65 atoms): 102 s on 8 vCPUs (AMD EPYC).", "vdW-DF2 single point (65 atoms): 39 s on 8 vCPUs (AMD EPYC)."]}